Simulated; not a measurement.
{"formula": "Ru2OF5", "space_group": "P3_121", "property": "band gap", "method": {"name": "HSE06, without phonons or spin–orbit coupling", "program": "dft", "known_error": "In our one test on a magnet of a 4d or 5d metal HSE06's gap was about 2 eV wider than the measured one, and in 44 magnetic insulators of 3d metals it missed by 0.7 eV on average."}, "notes": ["The least direct gap is taken within one spin.", "HSE06's band edges were sought on its k-mesh, at points where the ground state's bands lie at or near their edges, and where its own levels pointed to a narrower gap. So a place that symmetry doesn't fix is usually taken from those bands, and is only rough.", "An atomic sphere holds only a third to three quarters of a 4d or 5d ion's spin.", "Coordinates of k are in the reciprocal axes of the conventional cell.", "The remaining notes are on the crystal's structure and ground state.", "r²SCAN can choose the wrong magnetic order, or give one to a crystal that really has none."], "caution": "The crystal's structure or ground state is in some doubt; see the notes after the results.", "structure": {"cell": {"a": 4.938, "c": 13.73}, "sites": [["Ru", "6c", 0.0181, 0.3255, 0.921], ["O", "3a", 0.9439, 0, "1/3"], ["F", "3b", 0.6938, 0, "5/6"], ["F", "6c", 0.0025, 0.6522, 0.4976], ["F", "6c", 0.3091, 0.6524, 0.3307]], "relaxed_in": "r²SCAN", "starting_structure": "a guess, made by putting other elements into another crystal's structure, and relaxing or resizing it with learned potentials"}, "values": {"band_gap_eV": 1.72, "gap_type": "indirect", "valence_top_at": "near k = (0.23, 0.17, 0.5)", "conduction_bottom_at": "M", "least_direct_gap_eV": 1.76, "least_direct_gap_at": "M", "sizes_of_the_largest_moments_within_atomic_spheres_μB": {"Ru": 0.8, "O": 0.29}}, "ground_state": {"method": "r²SCAN", "program": "dft", "energy_above_hull_meV_per_atom": 0, "band_gap_eV": 0.6, "magnetic_order": "ferrimagnetic"}, "notes_on_the_results": {"notes": ["Both edges belong to the minority spin.", "The remaining notes are on the crystal's structure and ground state.", "In its magnetic order, a distortion shifts atoms by up to 0.02 Å, which is averaged out in the structure that is given.", "The ground state leaves out spin–orbit coupling, which is strong on Ru, and can change or remove the moments, and with them the order and any gap."]}, "run_times": {"this_property": ["HSE06 single point with band energies (24 atoms, 30 k-points, bands at 13 k-points, spin-polarised): 3.7 min on 16 vCPUs (AMD EPYC)."]}}